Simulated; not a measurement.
{"formula": "MgSi", "space_group": "P-1", "property": "orbital make-up of the electronic states", "method": {"name": "r²SCAN, with Löwdin's projections of the states", "program": "our DFT code", "known_error": "In our tests on 61 crystals, our DFT code and VASP agreed within 0.05 eV on a centre and 1 point on a share nine times in ten, but another choice of orbitals often changes a share by 10 to 60% of itself, and typically moves a centre by 0.1 eV, or by 0.3 for an early metal's d and 0.7 for a metal's p."}, "notes": ["Our DFT code projects the states on free atoms' orbitals, made orthogonal by Löwdin's method, and our own script averages over energy, so counts and shares are approximate.", "A shell's centre is the mean energy of the middle 80% of its filled states, over all its element's atoms, and its marks are the means around their 10% and 90% points. Its count includes its share of the bonds, so a formally empty shell has one too.", "Energies are from the Fermi level, and states are counted down to −17 eV. A shell may have gaps between its marks, so its centre is a mean and needn't be a level. Weight in a distant band can pull a mark far out, and the centre too.", "Densities of states are of both spins, and are converged to about 5%, except beside narrow peaks and in dips. Those at the Fermi level are averaged over about 0.1 eV, so beside a steep edge they take in its tail."], "caution": "Some of these results are doubtful; see the notes after them.", "structure": {"cell": {"a": 4.318, "b": 6.26, "c": 8.928, "alpha": 76.51, "beta": 89.85, "gamma": 74.04}, "sites": [["Mg", "2i", 0.0818, 0.4183, 0.3313], ["Mg", "2i", 0.1676, 0.2138, 0.0105], ["Mg", "2i", 0.2671, 0.0078, 0.6677], ["Si", "2i", 0.3157, 0.788, 0.1972], ["Si", "2i", 0.3576, 0.7055, 0.4724], ["Si", "2i", 0.4214, 0.5722, 0.8657]], "relaxed_in": "r²SCAN", "starting_structure": "a calculated one from the Alexandria database"}, "values": {"filled_shells": {"Si 3p": {"electrons_per_atom": 3.6, "centre_eV": -3.65, "lower_mark_eV": -7.7, "upper_mark_eV": -1.1}}, "states_at_the_fermi_level_per_eV_per_atom": 0.24, "mean_states_per_eV_per_atom_in_ranges_from_the_fermi_level": {"−1.5 to 0 eV": 0.25, "−0.3 to 0 eV": 0.2, "0 to 0.3 eV": 0.28, "0 to 1.5 eV": 0.36}, "shares_at_the_fermi_level_percent": {"Si 3p": 51, "the rest": 49}, "states_at_the_fermi_level_per_eV_per_atom_of_its_element": {"Si 3p": 0.24}}, "ground_state": {"method": "r²SCAN", "program": "our DFT code", "energy_above_hull_meV_per_atom": 148, "magnetic_order": "none"}, "notes_on_the_results": {"notes": ["Within 1.5 eV of the Fermi level the density of states, per eV and atom and averaged over about 0.1 eV, is highest (0.42) at +1.45 eV. Within 1.5 eV of the Fermi level it is lowest (0.18) at −0.25 eV.", "The rest of the states lies in shells that aren't named, such as most elements' outer s, or in no orbital, as between the atoms. At the Fermi level it is so large that the named shells are a poor description. Most metals' empty p shells aren't projected on, so their neighbours' counts and shares take in part of that weight.", "The remaining notes are on the crystal's structure and ground state.", "Another structure of this formula, one built by analogy with a form of SrSi, in space group Pnma, lies 33 meV per atom below the crystal."]}, "run_times": {"this_property": ["Our DFT code, r²SCAN single point with density of states (12 atoms, 216 k-points, 1,408-point k-mesh for the density of states): 25 s on 16 vCPUs (AMD EPYC)."]}}